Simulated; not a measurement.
{"formula": "TiCo4Pt", "space_group": "F-43m", "property": "plasma frequency and Fermi velocity", "method": {"name": "r²SCAN", "program": "The DFT code and BoltzTraP2 26.3.1", "known_error": "In our tests on 28 metals, its plasma frequencies missed the measured ones by 13% in the median and were mostly too high, most of all in the magnets Fe and FeSn, at 1.7 and 2.6 times the measured."}, "notes": ["BoltzTraP2 interpolated the bands from 256 irreducible k-points. The sums over the Fermi surface are at 300 K, without spin–orbit coupling. The plasma frequency is Drude's, unscreened. All electrons are taken to have one mean free path λ, which isn't calculated. Correlations that make electrons heavier are left out.", "These are the figures of the magnetic order that is given, and can change much with that order.", "The remaining notes are on the crystal's structure and ground state.", "r²SCAN puts the magnetic metals Cr, Fe and Co too low in energy beside many of their compounds, so one that has been made can seem unstable, most of all where that element is among its competing phases.", "r²SCAN can give a metal moments that are too large, or that the real one lacks, and can choose the wrong order."], "values": {"plasma_frequency_eV": 3.5, "rms_fermi_velocity_1e5_m_per_s": 2.32, "resistivity_times_mean_free_path_1e-16_ohm_m2": 12.0, "spin_polarisation_of_current_percent": 40}, "structure": {"cell": {"a": 6.666}, "sites": [["Ti", "4a", 0, 0, 0], ["Co", "16e", 0.6254, 0.6254, 0.6254], ["Pt", "4c", 0.25, 0.25, 0.25]], "relaxed_in": "r²SCAN", "starting_structure": "a calculated one from the Alexandria database"}, "ground_state": {"method": "r²SCAN", "program": "dft", "energy_above_hull_meV_per_atom": 53, "magnetic_order": "ferrimagnetic"}, "notes_on_the_results": {"notes": ["The mean plasma frequency is 2.93 eV for the majority spin and 1.91 eV for the minority spin, which add in squares. In these sums the two spins have 0.23 and 0.85 states per eV and atom, with root-mean-square velocities of 4.19 and 1.43 × 10⁵ m/s. With one relaxation time, the current's spin polarisation is 40%, in favour of the majority spin."]}, "run_times": {"this_property": ["r²SCAN single point with band energies, 2 runs (6 atoms, 11×11×11 k-mesh, spin-polarised): 19 s (bands at 45 k-points) and 23 s (bands at 104 k-points) on 4 vCPUs (AMD EPYC).", "r²SCAN single point with band energies, 3 runs (6 atoms, 11×11×11 k-mesh, spin-polarised): from 17 s (bands at 256 k-points) to 20 s (bands at 320 k-points) on 16 vCPUs (AMD EPYC), summing to 56 s.", "BoltzTraP2, band interpolation and Boltzmann transport, 3 runs (6 atoms, 13 bands): from 10 s (45 irreducible k-points) to 12 s (256 irreducible k-points) on 4 vCPUs (AMD EPYC), summing to 32 s.", "Together these used 20 vCPU-minutes."]}}